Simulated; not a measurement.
{"formula": "Cs2Ba2US6", "space_group": "C2/m", "property": "Bader charges", "method": {"name": "r²SCAN+rVV10, with Bader's analysis of the density", "program": "our DFT code", "known_error": "In our tests on over 100 crystals, our DFT code's and VASP's mean charges of an element differed by 0.01 e in the median, and by about 0.3 e at most, in perchlorates, where our DFT code's match a calculation with all the electrons."}, "notes": ["A Bader charge is not an oxidation state: in a salt it's usually smaller, and in an alloy it also counts how the atoms share the space.", "Our own script averages the atoms' charges, and gives any maximum of the density on a bond between two like atoms of a non-metal or metalloid to those atoms.", "The values leave out spin–orbit coupling.", "The remaining notes are on the crystal's structure and ground state.", "The gap in r²SCAN+rVV10 is typically 20 to 30% too narrow, by our tests.", "With spin–orbit coupling a gap in r²SCAN+rVV10 is usually too narrow, so it needn't be nearer the real one than the gap without."], "values": {"mean_charges_e": {"Cs": 0.81, "Ba": 1.47, "U": 2.21, "S": -1.13}, "mean_basin_volumes_Å3": {"Cs": 39.5, "Ba": 28.0, "U": 17.5, "S": 35.6}}, "structure": {"cell": {"a": 7.724, "b": 12.888, "c": 8.351, "beta": 108.25}, "sites": [["Cs", "4g", 0, 0.1796, 0], ["Ba", "4h", 0, 0.3373, 0.5], ["U", "2c", 0, 0, 0.5], ["S", "4i", 0.2059, 0, 0.3111], ["S", "8j", 0.2026, 0.1416, 0.6843]], "relaxed_in": "r²SCAN+rVV10", "starting_structure": "a calculated one from the Alexandria database"}, "ground_state": {"method": "r²SCAN+rVV10", "program": "our DFT code", "energy_above_hull_meV_per_atom": 59, "magnetic_order": "none"}, "notes_on_the_results": {"notes": ["The basins leave out 7% of the cell, where the density is under 0.001 electrons per bohr³."]}, "run_times": {"this_property": ["Our DFT code, r²SCAN+rVV10 single point with Bader charges (11 atoms, 100 k-points): 12 s on 16 vCPUs (AMD EPYC)."]}}